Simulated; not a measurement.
{"formula": "RuZn5", "space_group": "Cmmm", "property": "plasma frequency and Fermi velocity", "method": {"name": "r²SCAN", "program": "The DFT code and BoltzTraP2 26.3.1", "known_error": "In our tests on 28 metals, its plasma frequencies missed the measured ones by 13% in the median and were mostly too high, most of all in the magnets Fe and FeSn, at 1.7 and 2.6 times the measured."}, "notes": ["BoltzTraP2 interpolated the bands from 1469 irreducible k-points. The sums over the Fermi surface are at 300 K, without spin–orbit coupling. The plasma frequency is Drude's, unscreened. All electrons are taken to have one mean free path λ, which isn't calculated. Correlations that make electrons heavier are left out.", "These are the figures of the magnetic order that is given, and can change much with that order.", "The remaining notes are on the crystal's structure and ground state.", "r²SCAN can give a metal moments that are too large, or that the real one lacks, and can choose the wrong order."], "caution": "The crystal's structure or ground state is in some doubt; see the notes after the results.", "structure": {"cell": {"a": 3.736, "b": 11.796, "c": 3.722}, "sites": [["Ru", "2a", 0, 0, 0], ["Zn", "2c", 0.5, 0, 0.5], ["Zn", "4i", 0, 0.3353, 0], ["Zn", "4j", 0, 0.1666, 0.5]], "relaxed_in": "r²SCAN", "starting_structure": "a calculated one from the Alexandria database"}, "values": {"plasma_frequency_eV": 4.81, "rms_fermi_velocity_1e5_m_per_s": 6.11, "resistivity_times_mean_free_path_1e-16_ohm_m2": 14.8, "lowest_plasma_frequency_eV": 4.13, "highest_plasma_frequency_eV": 5.75, "resistivity_times_mean_free_path_along_best_axis_1e-16_ohm_m2": 11.5, "resistivity_times_mean_free_path_along_worst_axis_1e-16_ohm_m2": 18.0}, "ground_state": {"method": "r²SCAN", "program": "dft", "energy_above_hull_meV_per_atom": 66, "magnetic_order": "antiferromagnetic", "kind_of_order_is_decided_in_this_method": false}, "notes_on_the_results": {"notes": ["The plasma frequency is 5.75 eV along a, 4.37 along c and 4.13 along b, with a root mean square of 4.81. On their own k-mesh, these sums have 0.32 states per eV and atom at the Fermi level.", "The resistivity times λ is 11.5 × 10⁻¹⁶ Ω m² along a, 16.6 along b and 18.0 along c, with a harmonic mean of 14.8.", "The remaining notes are on the crystal's structure and ground state.", "Another structure of this formula, one from Alexandria in space group Immm, lies 38 meV per atom below the crystal.", "The magnetic order is undecided, since the lowest states are too close to rank with confidence.", "The ground state leaves out spin–orbit coupling, which is strong on Ru, and can change or remove the moments, and with them the order and any gap."]}, "run_times": {"this_property": ["r²SCAN single point with band energies, 8 runs (12 atoms, 540 k-points, spin-polarised): from 26 s (bands at 100 k-points) to 2.4 min (bands at 735 k-points) on 16 vCPUs (Intel Xeon), summing to 8.9 min.", "BoltzTraP2, band interpolation and Boltzmann transport, 4 runs (12 atoms, 12 bands): from 5 s (100 irreducible k-points) to 16 s (1,469 irreducible k-points) on 4 vCPUs (AMD EPYC), summing to 36 s.", "Together these used 2.4 vCPU-hours."]}}